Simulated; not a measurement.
{"formula": "Ba8Pd3As", "space_group": "R-3m", "property": "electric field gradients and quadrupole couplings", "method": {"name": "r²SCAN+rVV10", "program": "dft", "known_error": "In our tests on 74 crystals, 83 quadrupole couplings of various elements lay typically 10% from the measured ones, and within 25% four times in five, though small ones can be far off."}, "notes": ["The gradients are for atoms at rest. Vzz is the tensor's principal value of largest size. A coupling is the size of eQVzz/h, for the isotope's tabulated quadrupole moment Q (Stone, IAEA, INDC(NDS)-0833, 2021). A site's number counts its element's sites in the structure's order."], "caution": "Some of these results are doubtful; see the notes after them.", "structure": {"cell": {"a": 9.303, "c": 22.614}, "sites": [["Ba", "6c", 0, 0, 0.2444], ["Ba", "18h", 0.165, 0.835, 0.0917], ["Pd", "9d", 0.5, 0, 0.5], ["As", "3b", 0, 0, 0.5]], "relaxed_in": "r²SCAN+rVV10", "starting_structure": "a calculated one from the Alexandria database"}, "values": {"sites": {"Ba1": {"Vzz_1e21_V_per_m2": 0.9, "asymmetry": 0.0, "isotope": "137Ba", "quadrupole_coupling_size_MHz": 5.14, "highest_NQR_line_MHz": 2.57}, "Ba2": {"Vzz_1e21_V_per_m2": -8.37, "asymmetry": 0.11, "isotope": "137Ba", "quadrupole_coupling_size_MHz": 47.7, "highest_NQR_line_MHz": 23.9}, "Pd": {"Vzz_1e21_V_per_m2": null}, "As": {"Vzz_1e21_V_per_m2": 2.7, "asymmetry": 0.0, "Vzz_axis": "along c", "isotope": "75As", "quadrupole_coupling_size_MHz": 20.3, "highest_NQR_line_MHz": 10.2}}}, "ground_state": {"method": "r²SCAN+rVV10", "program": "dft", "energy_above_hull_meV_per_atom": 57, "magnetic_order": "none"}, "notes_on_the_results": {"notes": ["In 10²¹ V/m², Vzz comes out as −1.87 (asymmetry 0.29) at Pd. That isn't given as a value, since it's what is left of large parts that cancel, on which our codes have disagreed.", "By Löwdin's projections, As's p orbital along the axis of Vzz holds 1.35 electrons, and the two across it 1.35 each on average. These counts move charge from anions to cations, so they compare only between sites with like neighbours, and to about 0.03 electron. In our tests an imbalance of under 0.2 electron followed the gradient poorly.", "At Ba1 and Ba2, a coarser mesh of k-points may change the gradient by up to a quarter, or by 0.04 × 10²¹ V/m² where it is small."]}, "run_times": {"this_property": ["r²SCAN+rVV10 single point with electric field gradients, 2 runs (12 atoms): 16 s (196 k-points) and 19 s (7×7×7 k-mesh) on 16 vCPUs (AMD EPYC).", "r²SCAN+rVV10 single point (12 atoms, 196 k-points): 40 s on 16 vCPUs (Intel Xeon).", "Together these used 20 vCPU-minutes."]}}